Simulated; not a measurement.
{"material": "amorphous HfO₂", "defect": "P in place of O", "method": "These results are calculated by density functional theory, in the hybrid HSE06 unless a key names another functional. The film is modelled by 6 periodic cells, with no surface, which were chosen from 12 for a low energy and a wide gap. First the learned potential PET-MAD-S 1.6 quenched them from the melt at about 70 K/ps, with springs to keep hot anions from pairing. r²SCAN then aged each by keeping whichever of over 100 local disturbances lowered it, and r²SCAN+rVV10 relaxed it to zero stress. Plain r²SCAN then relaxed its atoms once more. Each site is a random O atom of a cell. The film only relaxes about the defect, and isn't melted or annealed with it, so an impurity that was there during growth may be bonded otherwise. Our plane-wave PAW DFT code relaxed each charge at fixed volume and spin, first in r²SCAN (500 eV) from distorted starts and from the neighbouring charges' structures, and then in HSE06 (450 eV) from the best of those, at Γ. Spin–orbit coupling and zero-point motion are left out. Charged cells have Kumagai and Oba's correction, and vertical levels that of Gake et al., both in our own code, with the film's dielectric constants from perturbation theory in r²SCAN, at Γ in one to three of its cells.", "known_error": "In our tests, mostly on vacancies, H and main-group guests in oxides and nitrides, a site's thermodynamic level in HSE06 moved by 0.05 eV in VASP at the same structures (root mean square), by 0.2 in a cell four times as large, and by 0.2 with 60% more starts, which moved a mean of six sites by 0.1. Most hardly moved, and a few by 1 eV or more. Those starts moved HSE06's vertical levels by 0.4 eV, and formation energies in both HSE06 and r²SCAN by 0.2, apart from two sites in Si₃N₄. Where we compared them, HSE06's gaps of such cells lay from about 1.5 eV under measured ones (SiO₂ and AlN) to about 1 over (Nb₂O₅), so whether a level near an edge is in a real film's gap isn't settled.", "check_against_measurements": "In HSE06, eleven vertical levels in amorphous oxides were 0.9 eV from measured absorption, photoemission and detrapping energies (root mean square), which misses our bar of 0.6, though an absorption also has the attraction that these leave out. The error in a change was 1.2 eV, against 2.1 for predicting none. HSE06's thermodynamic levels in two silicate glasses failed against redox potentials in melts: under 80% of pairs were in order, and changes were worse than predicting none. A melt compensates each charge and these cells don't, and the errors follow the defect's charge, by about 1 eV for each unit.", "definitions": "A level is the Fermi level at which two relaxed charges are equal in energy, whatever barrier lies between them. A vertical level keeps the atoms of its first charge, and has no attraction between electron and hole. Each method's edges are its own highest filled and lowest empty levels of the same cell with nothing added. They can be tail states, and they and the film's own traps can lie on the miscoordinated atoms that a fast quench leaves. U is the level at which a charge gains an electron less that at which it loses one. It is given only at sites where every carrier is on or beside the defect, so its mean needn't be the difference of the mean levels. A carrier counts as spread if under about half of it lies in a sphere of 15 atoms' volume. So small a cell can't hold a shallow, hydrogen-like state. A state with no unpaired electron is spin-restricted. Each method has its own state of each charge, which is the lowest that it found, except that one with a spread carrier has to be 0.7 eV lower to count, and one with a carrier trapped elsewhere 0.5 eV. Charges that weren't tried can be lower, as the film itself can trap further carriers. A bond is any contact within 0.45 Å of the covalent radii's sum that no third atom bridges at over 80°. Formation energies have the Fermi level at the method's own valence edge, and exchange atoms with black P and O₂ molecules. They leave out what the glass itself gained, where undoing the defect shows a gain. An atom's spin or share is that in its Voronoi cell.", "charges_tried": ["+1", "0", "−1"], "site": "3 of 6", "place_angstrom": [8.14, 7.46, 4.57], "bonds_of_the_O_that_was_there_in_r2scan": "Hf at 1.97, Hf at 2.04, Hf at 2.76 Å", "the_host_cells_atoms_by_number_of_bonds_in_r2scan": {"Hf": {"5": 1, "6": 13, "7": 21, "8": 1}, "O": {"2": 1, "3": 49, "4": 21, "5": 1}}, "structure_before_relaxing_made_from_the_r2scan_host": {"lattice_angstrom": [[10.938, -0.028, -0.03], [-0.025, 11.198, -0.152], [-0.032, -0.155, 10.97]], "positions_angstrom": {"Hf1": [6.68, 6.66, 3.52], "Hf2": [5.98, 1.16, 1.39], "Hf3": [10.53, 9.28, 6.73], "Hf4": [8.79, 0.35, 9.76], "Hf5": [5.12, 8.15, 1.07], "Hf6": [5.06, 5.29, 9.14], "Hf7": [2.03, 9.23, 1.51], "Hf8": [10.78, 1.2, 7.3], "Hf9": [0.88, 11.02, 4.26], "Hf10": [2.1, 4.07, 8.31], "Hf11": [7.64, 8.37, 9.2], "Hf12": [6.44, 10.15, 6.79], "Hf13": [2.28, 2.23, 1.56], "Hf14": [10.41, 8.07, 0.11], "Hf15": [1.04, 5.84, 5.53], "Hf16": [5.57, 2.1, 8.78], "Hf17": [10.15, 6.3, 8.27], "Hf18": [4.31, 5.18, 5.21], "Hf19": [4.87, 4.41, 1.29], "Hf20": [6.79, 6.37, 6.71], "Hf21": [10.22, 4.42, 2.96], "Hf22": [9.7, 7.99, 3.35], "Hf23": [2.2, 5.89, 10.92], "Hf24": [1.15, -0.02, 10.28], "Hf25": [4.48, 10.11, 9.85], "Hf26": [7.17, 3.62, 3.73], "Hf27": [3.73, 8.35, 4.34], "Hf28": [1.99, 2.65, 5.27], "Hf29": [8.8, 1.16, 4.87], "Hf30": [8.14, 5.59, 0.51], "Hf31": [3.17, 10.43, 6.83], "Hf32": [6.45, 10.24, 3.34], "Hf33": [9.12, 10.87, 1.59], "Hf34": [5.0, 1.33, 5.14], "Hf35": [8.44, 3.49, 8.12], "Hf36": [10.64, 3.07, 10.77], "O37": [4.13, 3.11, 4.81], "O38": [10.12, 0.3, 3.44], "O39": [2.72, 10.81, 8.86], "O40": [5.93, 8.7, 10.24], "O41": [3.45, 8.84, 10.97], "O42": [2.77, 8.72, 6.07], "O43": [6.44, 3.84, 8.11], "O44": [6.55, 6.6, 8.76], "O45": [6.88, 2.2, 5.1], "O46": [9.47, 10.98, 6.2], "O47": [2.85, 4.48, 1.15], "O48": [9.28, 4.02, 1.08], "O49": [10.67, 6.25, 3.95], "O50": [9.57, 6.83, 1.56], "O51": [7.49, 10.39, 8.51], "O52": [5.23, 0.78, 10.31], "O53": [7.72, 0.53, 11.42], "O54": [2.3, 9.81, 3.5], "O55": [0.19, 7.32, 6.65], "O56": [2.79, 6.46, 4.64], "O57": [10.61, 10.83, 8.56], "O58": [3.47, 7.97, 2.3], "O59": [5.57, 10.28, 1.34], "O60": [8.95, 9.64, -0.3], "O61": [5.37, 0.91, 7.2], "O62": [7.1, 8.33, 7.02], "O63": [10.7, 9.17, 4.68], "O64": [1.09, 4.36, 10.06], "O65": [9.1, 3.02, 3.86], "O66": [0.47, 6.8, 9.77], "O67": [8.19, 9.33, 2.62], "O68": [4.89, 10.07, 5.2], "O69": [5.29, 7.09, 5.11], "O70": [1.27, 7.32, 1.15], "O71": [0.41, 4.92, 7.39], "O72": [1.51, 1.97, 10.61], "O73": [8.54, 5.43, 7.22], "O74": [4.37, 6.29, 0.14], "O75": [7.69, 0.67, 2.88], "O76": [10.01, 2.09, 9.04], "O77": [4.01, 3.38, 8.98], "O78": [9.32, 4.5, 9.63], "O79": [0.77, 4.07, 4.46], "O80": [5.13, 5.16, 3.13], "O81": [9.46, 8.28, 8.15], "O82": [4.26, 2.41, 1.27], "O83": [7.54, 1.86, 9.11], "O84": [6.68, 6.8, 1.4], "O85": [0.9, 9.48, -0.3], "O86": [7.26, 10.9, 5.1], "O87": [6.61, 5.03, 5.09], "O88": [9.15, 2.34, 6.62], "O89": [2.61, 4.49, 6.27], "O90": [5.66, 8.41, 3.12], "O91": [1.95, 1.58, 3.46], "O92": [3.05, 0.81, 5.67], "O93": [2.23, 11.33, 0.97], "O94": [5.2, 0.71, 3.31], "O95": [0.23, 1.56, 5.35], "O96": [3.02, 5.78, 8.99], "O97": [1.09, 10.68, 6.47], "O98": [4.92, 5.58, 7.08], "O99": [10.31, 0.84, 0.31], "O100": [0.56, 3.38, 1.78], "O101": [10.72, 9.29, 1.93], "O102": [6.3, 4.62, -0.23], "O103": [8.11, 5.24, 2.87], "O104": [4.79, 9.66, 7.92], "O105": [6.48, 3.09, 1.97], "O106": [8.74, 6.89, 10.13], "O107": [1.59, 2.31, 7.4], "P108": [8.14, 7.46, 4.57]}}, "gap_in_hse06_ev": 5.76, "gap_in_r2scan_ev": 4.62, "levels": [{"charges": "+1/0", "above_valence_edge_in_hse06_ev": 3.2, "below_conduction_edge_in_hse06_ev": 2.55, "above_valence_edge_in_r2scan_ev": 2.3}, {"charges": "0/−1", "above_valence_edge_in_hse06_ev": 2.49, "below_conduction_edge_in_hse06_ev": 3.27, "above_valence_edge_in_r2scan_ev": 1.75}, {"charges": "+1/−1", "above_valence_edge_in_hse06_ev": 2.85, "below_conduction_edge_in_hse06_ev": 2.91, "above_valence_edge_in_r2scan_ev": 2.03}], "vertical_levels": [{"from_charge": "+1", "to_charge": "0", "above_valence_edge_in_hse06_ev": 4.95, "below_conduction_edge_in_hse06_ev": 0.81}, {"from_charge": "0", "to_charge": "+1", "above_valence_edge_in_hse06_ev": 1.17, "below_conduction_edge_in_hse06_ev": 4.59}, {"from_charge": "0", "to_charge": "−1", "above_valence_edge_in_hse06_ev": 3.66, "below_conduction_edge_in_hse06_ev": 2.1}, {"from_charge": "−1", "to_charge": "0", "above_valence_edge_in_hse06_ev": 1.42, "below_conduction_edge_in_hse06_ev": 4.34}], "u_by_charge_in_hse06_ev": {"0": -0.71}, "states_in_hse06": [{"charge": "+1", "unpaired_electrons": 0, "carriers": "on or beside the defect", "lowest_of_the_charges_tried_at_fermi_levels": "below 2.85 eV", "formation_energy_in_r2scan_ev": 3.35, "correction_included_in_hse06_ev": 0.18, "bonds_of_the_added_P": "O at 1.79, Hf at 2.80, Hf at 2.88, Hf at 3.06, Hf at 3.07 Å", "new_bonds_between_anions": ["O62–P108 at 1.79 Å"], "unpaired_electrons_tried_in_either_method": [0, 2], "starts": {"HSE06": 2, "r²SCAN": 16}, "largest_force_ev_per_angstrom": 0.016, "relaxed_positions_of_atoms_that_moved_over_0.15_angstrom": {"Hf3": [10.39, 9.27, 6.59], "Hf6": [4.9, 5.24, 9.19], "Hf14": [10.51, 8.13, 0.0], "Hf16": [5.55, 2.2, 8.9], "Hf20": [6.76, 6.02, 6.94], "Hf22": [9.95, 8.04, 3.22], "Hf26": [7.21, 3.76, 3.68], "Hf30": [8.34, 5.71, 0.56], "Hf32": [6.44, 10.19, 3.5], "Hf34": [5.12, 1.37, 5.22], "O43": [6.51, 3.91, 7.99], "O44": [6.5, 6.5, 8.98], "O45": [6.89, 2.42, 5.04], "O48": [9.25, 4.07, 1.24], "O50": [9.68, 6.86, 1.46], "O59": [5.73, 10.23, 1.48], "O62": [7.07, 8.07, 7.02], "O63": [10.87, 9.17, 4.57], "O67": [8.28, 9.14, 2.91], "O73": [8.63, 5.38, 7.33], "O77": [3.91, 3.35, 8.66], "O78": [9.17, 4.4, 9.83], "O80": [5.28, 5.14, 3.14], "O82": [4.25, 2.34, 1.42], "O86": [7.01, 11.3, 5.2], "O102": [5.74, 4.0, -0.48], "O103": [8.26, 5.5, 3.15], "P108": [7.91, 8.34, 5.47]}}, {"charge": "0", "unpaired_electrons": 1, "carriers": "on or beside the defect", "formation_energy_in_r2scan_ev": 5.66, "bonds_of_the_added_P": "Hf at 2.68, Hf at 2.72, Hf at 2.84, Hf at 2.85, Hf at 3.08 Å", "atoms_with_most_spin": [{"atom": "P108", "spin": 0.55}, {"atom": "O62", "spin": 0.13, "from_the_added_atom_angstrom": 2.4, "bonds": "Hf at 2.02, Hf at 2.04, Hf at 2.09 Å"}, {"atom": "O67", "spin": 0.1, "from_the_added_atom_angstrom": 2.7, "bonds": "Hf at 2.10, Hf at 2.14, Hf at 2.16 Å"}], "other_minima": [{"uncorrected_energy_over_this_in_hse06_ev": 0.1, "unpaired_electrons": 1}], "unpaired_electrons_tried_in_either_method": [1], "starts": {"HSE06": 2, "r²SCAN": 18}, "largest_force_ev_per_angstrom": 0.048, "relaxed_positions_of_atoms_that_moved_over_0.15_angstrom": {"Hf3": [10.39, 9.25, 6.55], "Hf6": [4.92, 5.21, 9.22], "Hf12": [6.43, 10.0, 6.74], "Hf14": [10.51, 8.14, 0.02], "Hf20": [6.78, 6.1, 6.98], "Hf22": [9.91, 8.05, 3.24], "Hf30": [8.32, 5.72, 0.49], "Hf34": [5.13, 1.33, 5.25], "O44": [6.6, 6.35, 9.11], "O45": [6.89, 2.38, 5.09], "O48": [9.25, 4.11, 1.23], "O59": [5.69, 10.24, 1.45], "O62": [6.84, 8.09, 7.34], "O63": [10.93, 9.17, 4.54], "O73": [8.63, 5.38, 7.34], "O77": [3.9, 3.34, 8.67], "O78": [9.16, 4.4, 9.82], "O80": [5.27, 5.1, 3.19], "O82": [4.24, 2.34, 1.44], "O84": [6.67, 6.61, 1.36], "O86": [7.04, 11.22, 5.21], "O96": [2.93, 5.71, 9.08], "O98": [4.82, 5.64, 7.19], "O102": [5.72, 3.96, -0.45], "O103": [8.25, 5.44, 3.2], "O106": [8.9, 6.91, 10.05], "P108": [8.07, 8.24, 5.24]}}, {"charge": "−1", "unpaired_electrons": 0, "lowest_of_the_charges_tried_at_fermi_levels": "above 2.85 eV", "formation_energy_in_r2scan_ev": 7.41, "correction_included_in_hse06_ev": 0.0, "bonds_of_the_added_P": "Hf at 2.57, Hf at 2.63, Hf at 2.81, Hf at 2.86, Hf at 2.93, Hf at 3.11 Å", "unpaired_electrons_tried_in_either_method": [0], "starts": {"HSE06": 1, "r²SCAN": 9}, "largest_force_ev_per_angstrom": 0.037, "relaxed_positions_of_atoms_that_moved_over_0.15_angstrom": {"Hf3": [10.33, 9.22, 6.51], "Hf12": [6.42, 9.98, 6.76], "Hf14": [10.52, 8.15, 0.04], "Hf20": [6.83, 6.21, 6.94], "Hf22": [9.83, 8.05, 3.26], "Hf30": [8.3, 5.73, 0.46], "Hf32": [6.53, 10.15, 3.44], "Hf34": [5.13, 1.3, 5.25], "O44": [6.66, 6.31, 9.16], "O45": [6.89, 2.36, 5.08], "O48": [9.25, 4.13, 1.2], "O62": [6.67, 8.13, 7.5], "O63": [10.91, 9.16, 4.52], "O73": [8.63, 5.39, 7.33], "O77": [3.91, 3.33, 8.67], "O78": [9.18, 4.42, 9.79], "O80": [5.27, 5.09, 3.2], "O82": [4.24, 2.34, 1.46], "O84": [6.68, 6.62, 1.36], "O86": [7.06, 11.17, 5.2], "O102": [5.74, 3.96, -0.44], "O103": [8.24, 5.42, 3.2], "O106": [8.93, 6.94, 10.06], "P108": [8.09, 8.12, 5.22]}}]}